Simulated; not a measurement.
{"formula": "Ca2MgFe(CO3)4", "space_group": "P-1", "property": "orbital make-up of the electronic states", "method": {"name": "r²SCAN+U (U = 2.5 eV on Fe), with Löwdin's projections of the states", "program": "our DFT code", "known_error": "In our tests on eleven compounds of Cr to Ni, VASP's U, which acts on other orbitals than our DFT code's, gave the d states 1 to 9 points more of the valence edge, in one made the lowest empty state another band's, and moved the d states' centre up by up to 0.4 eV and the anion's p down by up to 0.6 in the five where those were compared, while another choice of orbitals often changes a share by 10 to 60% of itself."}, "notes": ["Our DFT code projects the states on free atoms' orbitals, made orthogonal by Löwdin's method, and our own script averages over energy, so counts and shares are approximate.", "A shell's centre is the mean energy of the middle 80% of its filled states, over all its element's atoms, and its marks are the means around their 10% and 90% points. Its count includes its share of the bonds, so a formally empty shell has one too.", "What a shell has below the lowest energy that is counted, as in the 2s bands of N, O and F, is left out, so its count can be short.", "Energies are from the valence-band top, and states are counted down to −12 eV. A shell may have gaps between its marks, so its centre is a mean and needn't be a level. Weight in a distant band can pull a mark far out, and the centre too.", "The U lowers the filled states of the shell that it acts on and raises the empty ones, so these figures depend on its size.", "The shares of the highest filled and the lowest empty state are means over any states that are degenerate with them. Those within 0.3 eV can differ, since a flatter band nearby can outweigh that state.", "The rest of the states lies in shells that aren't named, such as most elements' outer s, or in no orbital, as between the atoms. Most metals' empty p shells aren't projected on, so their neighbours' counts and shares take in part of that weight.", "The empty d shell of Ca is projected on for the shares, and not for the counts.", "The d shell of Ca is wide enough to take in part of the neighbours' states, so its weight in the filled states can be too high.", "The remaining notes are on the crystal's structure and ground state.", "In our tests on oxides, the gap in r²SCAN with a U missed measured ones by 0.5 eV on average, and was about as often too wide as too narrow.", "r²SCAN+U can choose the wrong magnetic order, or give one to a crystal that really has none."], "caution": "The crystal's structure or ground state is in some doubt; see the notes after the results.", "structure": {"cell": {"a": 4.834, "b": 6.027, "c": 7.738, "alpha": 106.51, "beta": 90.07, "gamma": 90.61}, "sites": [["Ca", "1a", 0, 0, 0], ["Ca", "1h", 0.5, 0.5, 0.5], ["Mg", "1b", 0, 0, 0.5], ["Fe", "1e", 0.5, 0.5, 0], ["C", "2i", 0.0019, 0.4863, 0.755], ["C", "2i", 0.5004, 0.0125, 0.7413], ["O", "2i", 0.1137, 0.3449, 0.6172], ["O", "2i", 0.1543, 0.6169, 0.8805], ["O", "2i", 0.2355, 0.0032, 0.2737], ["O", "2i", 0.2624, 0.4963, 0.2351], ["O", "2i", 0.342, 0.8876, 0.6172], ["O", "2i", 0.3928, 0.1472, 0.8848]], "relaxed_in": "r²SCAN+U (U = 2.5 eV on Fe)", "starting_structure": "a calculated one from the Materials Project"}, "values": {"filled_shells": {"Fe 3d": {"electrons_per_atom": 6.2, "centre_eV": -3.22, "lower_mark_eV": -6.0, "upper_mark_eV": -0.3}, "C 2p": {"electrons_per_atom": 1.4, "centre_eV": -7.66, "lower_mark_eV": -8.3, "upper_mark_eV": -6.6}, "O 2p": {"electrons_per_atom": 4.9, "centre_eV": -4.81, "lower_mark_eV": -8.8, "upper_mark_eV": -2.2}}, "shares_within_0.3_eV_of_the_valence_band_top_percent": {"Fe 3d": 91, "O 2p": 7, "the rest": 1}, "shares_within_0.3_eV_of_the_conduction_band_bottom_percent": {"Fe 3d": 86, "C 2p": 6, "O 2p": 4, "Ca 3d": 1, "the rest": 3}, "shares_of_the_highest_filled_state_percent": {"Fe 3d": 92, "O 2p": 6, "the rest": 1}, "shares_of_the_lowest_empty_state_percent": {"Fe 3d": 70, "C 2p": 16, "O 2p": 6, "the rest": 8}, "other_spins_edge_below_the_valence_band_top_eV": 1.03, "other_spins_edge_above_the_conduction_band_bottom_eV": 0.73, "top_and_bottom_have_opposite_spins": false}, "ground_state": {"method": "r²SCAN+U", "program": "our DFT code", "energy_above_hull_meV_per_atom": 1, "magnetic_order": "ferromagnetic", "kind_of_order_is_decided_in_this_method": false}, "notes_on_the_results": {"notes": ["The remaining notes are on the crystal's structure and ground state.", "The magnetic order is undecided, since the lowest states are too close to rank with confidence.", "The gap depends on the order: in r²SCAN+U and on the same k-points, another state, with opposed spins and no net moment, has a gap that is 0.09 eV wider.", "The electrons with a U may settle in several states, and this is the lowest that a search found in this cell."]}, "run_times": {"this_property": ["Our DFT code, r²SCAN+U single point with density of states, 2 runs (20 atoms, 100 k-points, 960-point k-mesh for the density of states, spin-polarised): 1.8 to 2.1 min each on 16 vCPUs (AMD EPYC).", "Of these, the runs added for the analysis of the shells (methods run: r²SCAN+U) used 28 vCPU-minutes.", "Of these, the runs added for the analysis of the band edges (methods run: r²SCAN+U) used 34 vCPU-minutes.", "A calculation may also rest on runs that weren't added for it."]}}